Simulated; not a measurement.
{"formula": "Na2SO4", "space_group": "Cmcm", "property": "effective masses", "method": {"name": "r²SCAN without spin–orbit coupling or phonons, as the bare bands' conductivity masses, averaged over each edge's carriers at 300 K", "program": "The DFT code and BoltzTraP2 26.3.1", "known_error": "We have no test on bands as narrow as its holes', whose masses depend strongly on the functional, and whose real carriers often hop as small polarons, while in our tests the electrons' masses of 12 semiconductors were 8% off HSE06's."}, "notes": ["A carrier's mass is the harmonic mean over directions.", "The distance to the next band is the least at one k-point, among the states within 0.1 eV of the edge.", "Coordinates of k are in the reciprocal axes of the conventional cell.", "The remaining notes are on the crystal's structure and ground state.", "The gap in r²SCAN is typically 20 to 30% too narrow, by our tests."], "values": {"electron_mass_mₑ": 0.53, "electron_masses_by_direction_mₑ": {"along b": 0.53, "along c": 0.53, "along a": 0.54}, "electron_density_of_states_mass_mₑ": 0.53, "effective_density_of_conduction_states_at_300_K_per_cm3": 9.6e+18, "conduction_bottom_at": "Γ", "distance_to_the_next_conduction_band_eV": 2.5, "hole_mass_mₑ": 3.8, "hole_masses_by_direction_mₑ": {"along a": 3.3, "along c": 3.5, "along b": 5.2}, "hole_density_of_states_mass_mₑ": 3.6, "effective_density_of_valence_states_at_300_K_per_cm3": 1.7e+20, "valence_top_at": "zone-boundary point k = (0, 1, 0)", "distance_to_the_next_valence_band_eV": 0.2}, "structure": {"cell": {"a": 5.599, "b": 8.876, "c": 6.934}, "sites": [["Na", "4a", 0, 0, 0], ["Na", "4c", 0, 0.3112, 0.25], ["S", "4c", 0, 0.65, 0.25], ["O", "8f", 0, 0.2541, 0.5767], ["O", "8g", 0.216, 0.5517, 0.25]], "relaxed_in": "r²SCAN", "starting_structure": "a measured one from the Crystallography Open Database"}, "ground_state": {"method": "r²SCAN", "program": "dft", "energy_above_hull_meV_per_atom": 0, "magnetic_order": "none"}, "run_times": {"this_property": ["r²SCAN single point with band energies (14 atoms, 60 k-points, bands at 63 k-points): 8 s on 4 vCPUs (AMD EPYC).", "r²SCAN single point with band energies, 4 runs (14 atoms, 60 k-points): from 8 s (bands at 123 k-points) to 18 s (bands at 320 k-points) on 16 vCPUs (AMD EPYC), summing to 53 s.", "BoltzTraP2, band interpolation and Boltzmann transport (14 atoms, 7 bands, 321 irreducible k-points): 6 s on 4 vCPUs (Intel Xeon).", "Together these used 15 vCPU-minutes."]}}